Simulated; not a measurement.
{"formula": "CsH2PO4", "space_group": "P2_1/m", "property": "sound speeds, the Debye temperature, and rough estimates of the thermal conductivity", "method": {"name": "Christoffel's equation for sound, starting from the crystal as relaxed in PBE+D3", "program": "dft", "run_in": "PBE+D3", "by_quantity": ["Debye temperature, longitudinal speed of sound, transverse speed of sound: PBE+D3, from the elastic constants"], "in_general": "The elastic constants, from strained cells in the ground state's own method, give the speeds and the Debye temperature. Cahill's model gives the conductivity of a glass, and Slack's formula a rough one for the crystal, with no scattering calculated and the anharmonicity guessed from Poisson's ratio. In our test on 51 measured crystals, with r²SCAN's elastic constants, Slack's was typically off by a factor of 2.6, either way. The ground state's own program gives the stresses. Our own scripts fit the elastic constants to them, and apply the published formulas.", "caveats": ["In the real crystal, the H of each of the shortest hydrogen bonds lies in one of two places at random. Here it lies midway between them."]}, "caution": "Some of these results are doubtful; see the notes after them.", "structure": {"cell": {"a": 4.927, "b": 6.343, "c": 7.925, "beta": 108.61}, "sites": [["Cs", "2e", 0.4646, 0.25, 0.7355], ["H", "2a", 0, 0, 0], ["H", "2e", 0.6761, 0.25, 0.3518], ["P", "2e", 0.0306, 0.25, 0.234], ["O", "2e", 0.3526, 0.25, 0.322], ["O", "2e", 0.8936, 0.25, 0.3911], ["O", "4f", 0.0843, 0.5481, 0.8784]], "relaxed_in": "PBE+D3", "starting_structure": "a calculated one from the Materials Project"}, "values": {"longitudinal_sound_speed_of_a_polycrystal_in_km/s": 3.37, "shear_sound_speed_of_a_polycrystal_in_km/s": 1.77, "Debye_mean_of_the_sound_speeds_in_km/s": 1.87, "highest_sound_speed_in_any_direction_in_km/s": 5.14, "lowest_sound_speed_in_any_direction_in_km/s": 1.21, "acoustic_impedance_of_a_polycrystal_in_MRayl": 11.0, "Debye_temperature_from_the_elastic_constants_in_K": 227, "least_lattice_thermal_conductivity_at_300_K_by_Cahill's_model_in_W/(m_K)": 0.61, "lattice_thermal_conductivity_at_300_K_by_Slack's_formula_in_W/(m_K)": 0.4}, "notes_on_the_results": {"notes": ["Sound, from the elastic constants by the DFT code's PBE+D3: in a polycrystal 3.37 km/s lengthwise and 1.77 in shear, from a bulk modulus of 23.4 GPa, a shear modulus of 10.2 GPa and a density of 3.25 g/cm³. Its acoustic impedance is 11.0 MRayl.", "The three waves' speeds in km/s are 5.14, 1.51 and 1.28 along a; 3.18, 1.86 and 1.31 along b; 3.06, 1.87 and 1.83 along c. Over all directions they range from 1.21 to 5.14.", "Debye temperature: 227 K, from a mean speed of 1.87 km/s, which is over the single crystal's directions and weights the slowest waves most.", "Cahill's model gives 0.61 W/(m K) at 300 K for the conductivity that its lattice would have as a glass, which is roughly the least that it could have.", "Slack's formula gives 0.39 W/(m K) at 300 K, for 16 atoms in the primitive cell and a Grüneisen parameter of 1.84, which is only guessed from Poisson's ratio, 0.31. No scattering of phonons was calculated. That is under the value for a glass, so one of the two estimates has failed here."]}, "run_times": {"this_calculation": ["PBE+D3 relaxation in a fixed cell for the elastic constants, 9 runs (16 atoms, 72 k-points): from 4 s (2 steps) to 21 s (6 steps) on 16 vCPUs, summing to 1.9 min."]}}